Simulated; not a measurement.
{"formula": "SiC", "space_group": "P6_3mc", "property": "a dopant's or impurity's charge states, levels and formation energy", "of": {"defect": "W on Si's site", "site": ["Si", "2a", 0, 0, 0]}, "series": ["Guests on Si's site in SiC (P6_3mc)", "W on Si's site in different crystals"], "results": {"r²SCAN": {"method": {"name": "r²SCAN supercell at one k-point, searched from several starting structures in PBEsol, corrected for its size, and set against HSE06's band edges, with the energies of the states that are stable or nearly so from a larger supercell of 184 atoms", "program": "VASP 6.6.1 for the supercells and the alignment of the band edges, and our DFT code for the host's permittivities, gap in HSE06 and competing phases, with our own scripts for the search, the relaxations and the size correction", "known_error": "As it's run here, against 33 measured levels of 4d and 5d metals on a site (21 in Si or Ge), this method was 0.18 eV off on average, or 14% of the gap (35% at worst), and mostly too high, where guessing mid-gap is 26% off. Any that it didn't find in the gap (5) count as at its edge. That passed our mark. The tests of the method as it's run here weren't blind: the calculation, and our rules for which values count, were refined after results on those cases had been seen, though nothing was fitted to them. Formation energies were checked only for 8 interstitial 3d metals in Si, and were 0.43 eV (16%) from measured ones on average, and mostly too low.", "formation_energies": "They are VASP's, all lowered by 0.12 eV, which is our DFT code's difference from it on single points at a charge of +1, each with its own elements. That is because VASP's PAW files here are lighter."}, "values": {"host_band_gap_in_HSE06_eV": 3.14, "stable_charges": [2, 1, 0], "transition_levels": [{"charges": "+2/+1", "above_valence_band_eV": 1.2, "below_conduction_band_eV": 1.94}, {"charges": "+1/0", "above_valence_band_eV": 1.79, "below_conduction_band_eV": 1.35}], "formation_energy_with_fermi_level_at_valence_band_top_eV": {"+2": 1.23, "+1": 2.43, "0": 4.22, "-1": 7.48, "-2": 11.29}, "formation_energy_with_fermi_level_in_mid_gap_eV": 4.0, "growth_for_these_energies": {"favours_the_defect": "most", "chemical_potentials_from_elements_at_0_K_eV": {"W": -0.34, "Si": -0.59}, "in_equilibrium_with": ["solid WC from the Materials Project"]}, "unpaired_electrons": {"+2": 0, "+1": 1, "0": 2}, "capture_of_a_carrier": {"charge_before": 0, "captures": "hole", "zero_phonon_line_eV": 1.79, "relaxation_energy_eV": 0.34, "mean_phonon_energy_meV": 91, "huang_rhys_factor": 3.8, "classical_barrier_to_nonradiative_capture_eV": 1.53, "emission_peak_if_radiative_eV": 1.45, "emission_width_at_300_K_eV": 0.43}}, "bader_charges": {"method": "Bader's partition of r²SCAN's density in our DFT code, on VASP's structures and spins, in units of e. They are usually much smaller than formal charges.", "by_the_cell's_charge": {"+2": {"guest": 2.02, "atom_that_it_replaces": 2.9, "nearest_neighbours": [{"element": "C", "count": 4, "mean_charge": -2.38, "in_the_perfect_crystal": -2.89}]}, "+1": {"guest": 1.83, "atom_that_it_replaces": 2.9, "nearest_neighbours": [{"element": "C", "count": 4, "mean_charge": -2.48, "in_the_perfect_crystal": -2.89}]}, "0": {"guest": 1.61, "atom_that_it_replaces": 2.9, "nearest_neighbours": [{"element": "C", "count": 4, "mean_charge": -2.58, "in_the_perfect_crystal": -2.89}]}}}, "second_code": {"method": "Our DFT code repeated the stable states in r²SCAN as single points on VASP's structures and spins, with its own PAW files and its own energies of the elements. It then searched each for a lower electronic state, with the spin free and the atoms held. The structures, the band edges, any change in a larger supercell and any hydrogen-like estimate are taken from the first calculation, so those aren't checked.", "levels_above_valence_band": {"(+2/+1)": {"VASP_eV": 1.2, "dft_eV": 1.22, "difference_as_percent_of_the_gap": 0.7}, "(+1/0)": {"VASP_eV": 1.79, "dft_eV": 1.81, "difference_as_percent_of_the_gap": 0.7}}, "formation_energy_from_the_elements_in_mid_gap": {"VASP_eV": 4.37, "dft_eV": 4.25, "difference_as_percent": -2.8}, "search_by_charge": {"+2": "It found no state more than 0.05 eV lower.", "+1": "It found no state more than 0.05 eV lower.", "0": "It found no state more than 0.05 eV lower."}}, "g0w0": {"method": "Our DFT code ran G₀W₀ from r²SCAN, without spin–orbit coupling, on the host's own cell, with a k-mesh of 6×6×2, and on the defect's closed shells, with the supercell's 96 sites and one k-point. A closed shell's quasiparticle gives the level with the atoms held, and our own code corrects that for the cell's size, taking its charge as a point. VASP's energy of the relaxation that follows is added where an electron leaves, and subtracted where one arrives. A level that takes several electrons at once is the mean of its steps. These levels weren't converged in the cell's size or checked against measurements, and a d or f level can depend strongly on the functional from which G₀W₀ starts.", "host's_gap_eV": 3.47, "levels": {"(+2/+1)": {"r²SCAN's_level_as_percent_of_HSE06's_gap": 38, "G₀W₀'s_level_above_its_valence_band_eV": 1.19, "as_percent_of_its_gap": 34, "steps": [{"from_charge": 2, "to_charge": 1, "G₀W₀'s_level_with_the_atoms_held_eV": 1.46, "r²SCAN's_relaxation_energy_eV": 0.28, "change_in_a_larger_supercell_eV": 0.02}]}}}}, "HSE06": {"method": {"name": "HSE06 supercell at one k-point, with the atoms relaxed from where r²SCAN left them after a search in PBEsol, and corrected for its size, with r²SCAN's changes of energy in a larger supercell of 184 atoms", "program": "Our DFT code, after the semilocal runs in VASP 6.6.1, with our own scripts for the search, the relaxations and the size correction", "known_error": "As it's run here, against 33 measured levels of 4d and 5d metals on a site (21 in Si or Ge), this method was 0.12 eV off on average, or 10% of the gap (32% at worst), and mostly too high, where guessing mid-gap is 26% off. Any that it didn't find in the gap (6) count as at its edge. That passed our mark. The tests of the method as it's run here weren't blind: the calculation, and our rules for which values count, were refined after results on those cases had been seen, though nothing was fitted to them."}, "values": {"host_band_gap_eV": 3.14, "stable_charges": [2, 1, 0, -1], "transition_levels": [{"charges": "+2/+1", "above_valence_band_eV": 1.03, "below_conduction_band_eV": 2.1}, {"charges": "+1/0", "above_valence_band_eV": 1.68, "below_conduction_band_eV": 1.46}, {"charges": "0/-1", "above_valence_band_eV": 3.13, "below_conduction_band_eV": 0.01}], "capture_of_a_carrier": {"charge_before": 0, "captures": "hole", "zero_phonon_line_eV": 1.68, "relaxation_energy_eV": 0.34, "mean_phonon_energy_meV": 91, "huang_rhys_factor": 3.8, "classical_barrier_to_nonradiative_capture_eV": 1.31, "emission_peak_if_radiative_eV": 1.34, "emission_width_at_300_K_eV": 0.43}}}, "DD-RSH-CAM": {"method": {"name": "DD-RSH-CAM supercell at one k-point, with the atoms relaxed from where r²SCAN left them after a search in PBEsol, and corrected for its size, with r²SCAN's changes of energy in a larger supercell of 184 atoms", "program": "Our DFT code, after the semilocal runs in VASP 6.6.1, with our own scripts for the search, the relaxations and the size correction", "known_error": "As it's run here, against 31 measured levels of 4d and 5d metals on a site (21 in Si or Ge), this method was 0.17 eV off on average, or 13% of the gap (32% at worst), and mostly too high, where guessing mid-gap is 25% off. Any that it didn't find in the gap (6) count as at its edge. That passed our mark. It gave no value for 2 more. The tests of the method as it's run here weren't blind: the calculation, and our rules for which values count, were refined after results on those cases had been seen, though nothing was fitted to them."}, "values": {"host_band_gap_eV": 3.34, "stable_charges": [2, 1, 0, -1], "transition_levels": [{"charges": "+2/+1", "above_valence_band_eV": 1.13, "below_conduction_band_eV": 2.21}, {"charges": "+1/0", "above_valence_band_eV": 1.75, "below_conduction_band_eV": 1.59}, {"charges": "0/-1", "above_valence_band_eV": 3.24, "below_conduction_band_eV": 0.1}], "capture_of_a_carrier": {"charge_before": 0, "captures": "hole", "zero_phonon_line_eV": 1.75, "relaxation_energy_eV": 0.34, "mean_phonon_energy_meV": 91, "huang_rhys_factor": 3.8, "classical_barrier_to_nonradiative_capture_eV": 1.44, "emission_peak_if_radiative_eV": 1.4, "emission_width_at_300_K_eV": 0.43}}}}, "agreement": "The functionals r²SCAN, HSE06 and DD-RSH-CAM agree that this defect can turn positive (a donor level), but not on whether it can also turn negative (an acceptor level): in r²SCAN it is stable at a charge of +2, +1 and 0; in HSE06 and DD-RSH-CAM at +2, +1, 0 and −1. A level counts here however deep it is, and needn't dope the crystal. Of the levels that can be compared, (+2/+1) differs most: r²SCAN, HSE06 and DD-RSH-CAM put it 38%, 33% and 34% of the way up their gaps, and differ by 5% of the gap. These results aren't independent: the hybrids start from r²SCAN's structures and spins, or from each other's, and try no other charge, and r²SCAN takes HSE06's band edges.", "formation_energy_from_the_elements_in_mid_gap": {"about": "The guest comes from its element at 0 K, and any atom that it replaces returns to its own, so no compound limits their chemical potentials. The Fermi level is in the middle of HSE06's gap, and each method has its own lowest charge there. The elements have r²SCAN's structures and magnetic orders in each method, but for weak moments and moves worth under 0.05 eV, and any change that r²SCAN found in a larger supercell is added in each. Unless it's noted otherwise, the r²SCAN and rev-vdW-DF2 values are VASP's, shifted by our DFT code's difference from it on single points in r²SCAN. The HSE06 value comes from the same code and supercells as its levels, with no dispersion forces. The rev-vdW-DF2 value comes from single points in VASP on r²SCAN's structures and spins, at each charge within 0.5 eV of the lowest in r²SCAN. HSE06's and rev-vdW-DF2's formation energies haven't been checked against measurements. HSE06's value rests on elemental W, and a hybrid is poorly suited to a metal with partly filled d bands.", "r²SCAN": {"program": "VASP, shifted towards our DFT code", "charge": 1, "energy_eV": 4.25}, "HSE06": {"program": "our DFT code", "charge": 1, "energy_eV": 4.49, "by_charge_with_fermi_level_at_valence_band_top_eV": {"+2": 1.89, "+1": 2.92, "0": 4.61, "−1": 7.73}}, "rev-vdW-DF2": {"program": "VASP, shifted towards our DFT code", "charge": 1, "energy_eV": 4.41}, "agreement": {"on_the_sign": "they agree", "spread_eV": 0.24, "spread_as_percent_of_the_mean_size": 5}}, "explaining_quantities": {"about": "These are for the first supercell, and the charges that came out stable, except those whose energy is only an estimate. Each functional relaxes from the last one's structure, and stops once it's predicted to gain under 8 meV more (16 in r²SCAN, after its first step), so distances may be a few hundredths of an Å off its own minimum, or still the last one's. One k-point can split bonds that should be equal, by as much as 6% for a soft centre in a narrow gap, and so a splitting of that size doesn't show a real distortion. A guest's move off its site may be false too. Orbitals are Kohn–Sham ones at the supercell's one k-point, which misses the band edges, and count from that functional's own valence-band top with no correction for the cell's charge, so they aren't transition levels. The nearest atoms needn't all be bonded.", "host_band_edges_on_r²SCAN's_structure_with_the_mean_potentials_aligned": {"r²SCAN": {"valence_band_top_eV": 0.0, "conduction_band_bottom_eV": 2.61}, "HSE06": {"valence_band_top_eV": -0.48, "conduction_band_bottom_eV": 2.66}}, "host_static_permittivity_in_r²SCAN_principal_values": [9.8, 9.8, 10.4], "r²SCAN": {"moments_and_shares": "within VASP's atomic spheres", "nearest_atoms_of_the_replaced_atom_Å": {"C": [1.88, 1.88, 1.88, 1.89]}, "by_charge": {"+2": {"no_atom_moved_in_this_functional": true, "nearest_atoms_Å": {"C": [1.96, 1.96, 1.96, 1.97]}, "guest_off_its_site_Å": 0.05, "largest_move_of_a_host_atom_Å": 0.1, "the_cell's_moment_μB": 0, "highest_filled_orbital": {"eV": -0.31, "percent_on_the_guest": 2}, "lowest_empty_orbital": {"eV": 1.29, "percent_on_the_guest": 71}}, "+1": {"no_atom_moved_in_this_functional": true, "nearest_atoms_Å": {"C": [1.98, 1.98, 2.0, 2.01]}, "guest_off_its_site_Å": 0.08, "largest_move_of_a_host_atom_Å": 0.14, "the_cell's_moment_μB": 1, "moment_on_the_guest_μB": 0.76, "highest_filled_orbital": {"eV": 1.13, "percent_on_the_guest": 71}, "lowest_empty_orbital": {"eV": 1.58, "percent_on_the_guest": 73}}, "0": {"nearest_atoms_Å": {"C": [2.03, 2.04, 2.04, 2.08]}, "guest_off_its_site_Å": 0.11, "largest_move_of_a_host_atom_Å": 0.19, "the_cell's_moment_μB": 2, "moment_on_the_guest_μB": 1.52, "highest_filled_orbital": {"eV": 1.41, "percent_on_the_guest": 75}, "lowest_empty_orbital": {"eV": 2.66, "percent_on_the_guest": 47}}}}, "HSE06": {"moments_and_shares": "Hirshfeld's and Voronoi's, in our DFT code", "nearest_atoms_of_the_replaced_atom_Å": {"C": [1.88, 1.88, 1.88, 1.89]}, "by_charge": {"+2": {"nearest_atoms_Å": {"C": [1.94, 1.94, 1.94, 1.95]}, "guest_off_its_site_Å": 0.05, "largest_move_of_a_host_atom_Å": 0.08, "the_cell's_moment_μB": 0, "highest_filled_orbital": {"eV": -0.32, "percent_on_the_guest": 1}, "lowest_empty_orbital": {"eV": 2.04, "percent_on_the_guest": 46}}, "+1": {"nearest_atoms_Å": {"C": [1.98, 1.98, 2.0, 2.01]}, "guest_off_its_site_Å": 0.07, "largest_move_of_a_host_atom_Å": 0.13, "the_cell's_moment_μB": 1, "moment_on_the_guest_μB": 0.68, "highest_filled_orbital": {"eV": 1.01, "percent_on_the_guest": 48}, "lowest_empty_orbital": {"eV": 2.35, "percent_on_the_guest": 50}}, "0": {"nearest_atoms_Å": {"C": [2.01, 2.02, 2.02, 2.07]}, "guest_off_its_site_Å": 0.13, "largest_move_of_a_host_atom_Å": 0.17, "the_cell's_moment_μB": 2, "moment_on_the_guest_μB": 1.35, "highest_filled_orbital": {"eV": 1.38, "percent_on_the_guest": 51}, "lowest_empty_orbital": {"eV": 3.21, "percent_on_the_guest": 17}}, "-1": {"nearest_atoms_Å": {"C": [2.04, 2.04, 2.06, 2.08]}, "guest_off_its_site_Å": 0.1, "largest_move_of_a_host_atom_Å": 0.2, "the_cell's_moment_μB": 3, "moment_on_the_guest_μB": 1.66, "highest_filled_orbital": {"eV": 2.62, "percent_on_the_guest": 22}, "lowest_empty_orbital": {"eV": 3.36, "percent_on_the_guest": 20}}}}, "DD-RSH-CAM": {"moments_and_shares": "Hirshfeld's and Voronoi's, in our DFT code", "nearest_atoms_of_the_replaced_atom_Å": {"C": [1.88, 1.88, 1.88, 1.89]}, "by_charge": {"+2": {"nearest_atoms_Å": {"C": [1.94, 1.94, 1.94, 1.95]}, "guest_off_its_site_Å": 0.04, "largest_move_of_a_host_atom_Å": 0.08, "the_cell's_moment_μB": 0, "highest_filled_orbital": {"eV": -0.33, "percent_on_the_guest": 1}, "lowest_empty_orbital": {"eV": 2.32, "percent_on_the_guest": 45}}, "+1": {"nearest_atoms_Å": {"C": [1.98, 1.98, 2.0, 2.01]}, "guest_off_its_site_Å": 0.07, "largest_move_of_a_host_atom_Å": 0.13, "the_cell's_moment_μB": 1, "moment_on_the_guest_μB": 0.69, "highest_filled_orbital": {"eV": 0.91, "percent_on_the_guest": 47}, "lowest_empty_orbital": {"eV": 2.6, "percent_on_the_guest": 49}}, "0": {"nearest_atoms_Å": {"C": [2.02, 2.02, 2.02, 2.07]}, "guest_off_its_site_Å": 0.12, "largest_move_of_a_host_atom_Å": 0.17, "the_cell's_moment_μB": 2, "moment_on_the_guest_μB": 1.38, "highest_filled_orbital": {"eV": 1.25, "percent_on_the_guest": 50}, "lowest_empty_orbital": {"eV": 3.46, "percent_on_the_guest": 16}}, "-1": {"nearest_atoms_Å": {"C": [2.04, 2.04, 2.06, 2.08]}, "guest_off_its_site_Å": 0.1, "largest_move_of_a_host_atom_Å": 0.2, "the_cell's_moment_μB": 3, "moment_on_the_guest_μB": 1.67, "highest_filled_orbital": {"eV": 2.6, "percent_on_the_guest": 20}, "lowest_empty_orbital": {"eV": 3.61, "percent_on_the_guest": 18}}}}}, "structure": {"host": {"relaxed_in": "r²SCAN", "relaxed_by": "our DFT code", "cell": {"a": 3.078, "c": 10.077}, "sites": [["Si", "2a", 0, 0, 0], ["Si", "2b", "1/3", "2/3", 0.2501], ["C", "2a", 0, 0, 0.1874], ["C", "2b", "1/3", "2/3", 0.4381]], "starting_structure": "a calculated one from the Alexandria database"}, "defect_in_r²SCAN": {"supercell_vectors_Å": [[0.0, 0.0, 10.077], [9.233, 5.331, 0.0], [0.0, 10.662, 0.0]], "the_16_nearest_atoms_from_the_guest_by_charge_Å": {"+2": [["C", -1.61, 0.94, -0.6], ["C", 0.01, -1.87, -0.6], ["C", 1.62, 0.93, -0.6], ["C", 0.0, 0.0, 1.97], ["C", 0.0, 0.0, -3.08], ["Si", -1.56, 0.9, -2.52], ["Si", 0.01, -1.8, -2.52], ["Si", 1.57, 0.9, -2.52], ["Si", -3.13, -0.02, 0.07], ["Si", -1.58, -2.7, 0.07], ["Si", -1.54, 2.73, 0.07], ["Si", 1.55, 2.73, 0.07], ["Si", 1.59, -2.7, 0.07], ["Si", 3.14, -0.02, 0.07], ["Si", -1.58, -0.91, 2.59], ["Si", 0.0, 1.83, 2.59]], "+1": [["C", 0.04, -1.9, -0.57], ["C", -1.62, 0.99, -0.58], ["C", 1.65, 0.96, -0.6], ["C", 0.0, 0.0, 2.01], ["C", 0.02, 0.01, -3.04], ["Si", 0.02, -1.79, -2.47], ["Si", -1.55, 0.92, -2.48], ["Si", 1.59, 0.92, -2.49], ["Si", -3.1, 0.01, 0.09], ["Si", -1.55, -2.69, 0.09], ["Si", 3.13, 0.01, 0.09], ["Si", 1.57, 2.72, 0.09], ["Si", 1.61, -2.7, 0.09], ["Si", -1.54, 2.74, 0.09], ["Si", 0.02, 1.81, 2.6], ["Si", 1.58, -0.89, 2.61]], "0": [["C", 1.69, 0.98, -0.57], ["C", 0.0, -1.95, -0.57], ["C", -1.69, 0.98, -0.57], ["C", 0.0, 0.0, 2.08], ["C", 0.0, 0.0, -2.98], ["Si", -1.58, 0.91, -2.43], ["Si", 0.0, -1.83, -2.43], ["Si", 1.58, 0.91, -2.43], ["Si", -3.12, 0.01, 0.12], ["Si", -1.56, -2.71, 0.12], ["Si", 1.57, 2.7, 0.12], ["Si", 3.12, 0.01, 0.12], ["Si", 1.56, -2.71, 0.12], ["Si", -1.57, 2.7, 0.12], ["Si", 0.0, 1.79, 2.64], ["Si", 1.55, -0.89, 2.64]]}}}, "notes": {"on all the methods": ["Charges from +2 to −4 were calculated, in a supercell of 96 atoms whose images lie 10.1 Å apart. There, at one mean-value k-point, away from Γ, VASP relaxed 78 defect structures with PBEsol, and then, with r²SCAN, the best at each charge that the defect held. A relaxation stops, often at its first step in the second functional, once it is predicted to gain under 4 meV more in the first or 8 meV in the second (16 after its first step), and that gain is counted. One that runs out of steps may have up to 50 meV left. The size correction (after Kumagai and Oba) uses a static permittivity of 9.8 to 10.4 by axis. Of the structures in PBEsol, 16 began from random distortions on the reported site, at charges of +2, +1, 0 and −1. Where PBEsol left other forms near the best there, the lowest few were relaxed in r²SCAN too. That stage found no clearly lower state that is counted. Each of two sites of Si had its own search through the charges. The numbers here are for the site Si1, on which the defect costs least in r²SCAN, to within 0.05 eV, at a charge of 0.", "The levels on the other site are only for information, and are from r²SCAN's energies in the first supercell, counted from HSE06's valence-band top. On Si2 it costs 0.05 eV more in mid-gap, and has (+2/+1) at 1.21 eV; (+1/0) at 1.77 eV.", "Only the nearest neighbours are listed, so longer bonds may be left out.", "An element's sites are numbered in the order in which the structure lists them.", "Every value leaves out spin–orbit coupling, which in r²SCAN hardly changes the host's gap. It is strong in the 5d shell of W, so any level or spin that involves that shell is less sure.", "The host was relaxed with its symmetry kept. On a coarser k-mesh that both codes took, VASP's gap with the supercell's PAW files differs from our DFT code's in HSE06 by +0.004 eV (+0.1%), and in DD-RSH-CAM by +0.027 eV (+0.8%).", "DD-RSH-CAM's share of exact exchange comes from the electronic permittivity in r²SCAN, and wasn't made self-consistent. Fitted to the screening in the random-phase approximation on r²SCAN's bands, its inverse range is 1.45 Å⁻¹.", "The search can still miss a lower structure. In 91 settled defects of a random sample, twelve further random starting structures at each charge that they held lowered the least energy at some Fermi level by over 0.1 eV in 11, in r²SCAN's first supercell. The median of those falls was 0.4 eV (17% of the gap), and the largest 1.9 eV. Counting unstable charges too, 27 of 424 states fell by over 0.1 eV. This record's values include no such further random structures.", "To scale any error here, 0.1 eV is 3.2% of this crystal's gap in HSE06. The tests and other runs of ours that the methods' notes cite mostly used earlier builds of the programs."], "on r²SCAN": ["Aligned by the mean electrostatic potential, HSE06's valence-band top lies 0.48 eV below r²SCAN's, and its conduction-band bottom 0.05 eV above r²SCAN's, whose gap is 2.61 eV with the supercell's settings. Unless it is said below, a deep level stays put while those edges move, so its depth changes by that edge's shift.", "With r²SCAN, VASP also relaxed the states that are stable or nearly so in a larger supercell, of 184 atoms whose images lie 13.0 Å apart, and corrected them likewise. That changed their energies by −0.07 eV at +2, −0.05 eV at +1, −0.06 eV at 0 and −0.01 eV at −1. The results include those changes, while the structures and the relaxation that follows a capture are the first cell's. Any other charge takes the change of the nearest one that was repeated. Counting from the valence-band top, the first cell alone gave (+2/+1) at 1.18 eV; (+1/0) at 1.80 eV.", "No negative state was found to be stable in the gap (though the crossing (0/−1) lies only 0.12 eV inside the conduction band).", "At a charge of +2, it has 4 C at 1.96 Å, where Si had 4 C at 1.88 Å. At a charge of +1, with one unpaired electron and 82% of the atoms' spin on one W, it has 4 C at 1.98 to 2.01 Å, where Si had 4 C at 1.88 Å. At a charge of 0, with two unpaired electrons and 84% of the atoms' spin on one W, it has 4 C at 2.03 to 2.08 Å, where Si had 4 C at 1.88 Å.", "At a charge of 0 the defect can capture a hole from the valence-band top, which frees 1.79 eV. The atoms then move, by 0.8 amu^½ Å in mass-weighted distance, and give 0.34 eV to phonons, so the emission peaks at 1.45 eV. Of that relaxation, 0.10 eV is the correction for the cell's size, mostly for the ions' polarisation beyond it. The motion and its forces are only those within the cell. By the forces that set off that motion, the phonons' mean energy is 91 meV, and so the Huang–Rhys factor is 3.8. That makes the band 0.42 eV wide at half its height in the cold, and 0.43 eV at 300 K. The two states' parabolas cross 1.5 eV up, which is the classical barrier to capture without light. Any error in HSE06's gap passes into these energies. Stiff modes rule the phonons' mean energy, so the Huang–Rhys factor is a lower bound. This isn't the light of a transition within W's own d or f shells, which wasn't calculated. In our tests of an earlier version of this method in GaN, emission peaks were 0.15 to 0.9 eV too low, or 4 to 26% of its gap.", "Where W has a partly filled d or f shell, its levels are less sure, since r²SCAN misplaces such a shell.", "With the Fermi level at the valence-band top, the formation energy is 15.39 eV at a charge of −3 and 20.00 eV at −4. By these runs those charges are never stable, and in a larger cell the defect may not keep them.", "HSE06 often makes so wide a gap too narrow, by a few tenths of an eV or, in the widest, by over 2 eV, so levels may lie further from one edge or both than is given, and one just inside the true gap may be missed. The edges' error also passes into the formation energies of charged states, and of those with a shallow or localised carrier.", "The chemical potentials rest on energies at 0 K in r²SCAN, by our DFT code, of the elements, the host and any competing phases, each relaxed within its symmetry and searched for lower magnetic states in small cells. Those phases were picked from lists of known and predicted crystals by earlier calculations and learned potentials' estimates, so one may have been missed. Unmeasured cells that seem to be only the host with a little of the guest weren't counted.", "The formation energy depends only on the difference between the two chemical potentials, and other pairs may give the same."], "on HSE06": ["Our DFT code then relaxed the perfect cell and eight of the defect's structures in HSE06, on the same lattice. The perfect cell's atoms hardly moved. The valence-band top and the gap of 3.14 eV are HSE06's by our DFT code for the crystal's own cell, whose atoms were relaxed likewise, but on a k-mesh and with its symmetry kept. That hardly changed the gap.", "At each structure's end our DFT code searched for a lower electronic state, with the net spin free. The atoms were held in that search, so it can miss a state that is lower only once they have moved. For the states that count it found none more than 0.03 eV lower.", "With r²SCAN, VASP also relaxed the states that are stable or nearly so in a larger supercell, of 184 atoms whose images lie 13.0 Å apart, and corrected them likewise. That changed their energies by −0.07 eV at +2, −0.05 eV at +1, −0.06 eV at 0 and −0.01 eV at −1. HSE06 wasn't run in that cell, and its energies at those charges are given the same changes. Any other charge takes the change of the nearest one that was repeated.", "As the Fermi level rises through the gap, the defect's charge goes from +2 to +1, then 0, then −1. (+2/+1) lies 1.03 eV above the valence-band top and 2.10 eV below the conduction-band bottom. (+1/0) lies 1.68 eV above the valence-band top and 1.46 eV below the conduction-band bottom. (0/−1) lies 3.13 eV above the valence-band top and 0.01 eV below the conduction-band bottom.", "Counting from the valence-band top, the study from r²SCAN's energies, in the same gap, has (+2/+1) at 1.20 eV; (+1/0) at 1.79 eV.", "At a charge of +2, it has 4 C at 1.94 Å, where Si had 4 C at 1.88 Å. At a charge of +1, with one unpaired electron and 68% of the atoms' spin on one W, it has 4 C at 1.98 to 2.01 Å, where Si had 4 C at 1.88 Å. At a charge of 0, with two unpaired electrons and 68% of the atoms' spin on one W, it has 4 C at 2.01 to 2.07 Å, where Si had 4 C at 1.88 Å. At a charge of −1, with three unpaired electrons and 55% of the atoms' spin on one W, it has 4 C at 2.04 to 2.08 Å, where Si had 4 C at 1.88 Å.", "The defect's own relaxation in HSE06 gained 0.01 eV at +2, 0.00 eV at +1, 0.01 eV at 0, 0.01 eV at −1, 0.01 eV at −2, 0.01 eV at −3 and 0.01 eV at −4.", "At a charge of 0 the defect can capture a hole from the valence-band top, which frees 1.68 eV. The atoms then move, by 1.0 amu^½ Å in mass-weighted distance, and give 0.34 eV to phonons, so the emission peaks at 1.34 eV. Of that relaxation, 0.10 eV is the correction for the cell's size, mostly for the ions' polarisation beyond it. The motion and its forces are only those within the cell. By the forces that set off that motion, the phonons' mean energy is 91 meV, and so the Huang–Rhys factor is 3.8. That makes the band 0.42 eV wide at half its height in the cold, and 0.43 eV at 300 K. The two states' parabolas cross 1.3 eV up, which is the classical barrier to capture without light. Any error in HSE06's gap passes into these energies. Stiff modes rule the phonons' mean energy, so the Huang–Rhys factor is a lower bound. This isn't the light of a transition within W's own d or f shells, which wasn't calculated. This hybrid's light, as it's calculated here, wasn't checked against measurement.", "Where W has a partly filled d or f shell, its levels are less sure, since its starting structures and spins come from semilocal functionals, and a hybrid too can misplace such a shell.", "The level (0/−1) lies so near the conduction-band bottom that the charge −1 may not be stable. HSE06 often makes so wide a gap too narrow, by a few tenths of an eV or, in the widest, by over 2 eV, so levels may lie further from one edge or both than is given, and one just inside the true gap may be missed."], "on DD-RSH-CAM": ["Our DFT code then relaxed the perfect cell and eight of the defect's structures in DD-RSH-CAM, on the same lattice. The perfect cell's atoms hardly moved. The valence-band top and the gap of 3.34 eV are DD-RSH-CAM's by our DFT code for the crystal's own cell, whose atoms were relaxed likewise, but on a k-mesh and with its symmetry kept. That hardly changed the gap. DD-RSH-CAM's share of exact exchange falls from 100% at short range to 15% at long range, which is the inverse of the crystal's electronic permittivity, and is half way between at 0.3 Å.", "At each structure's end our DFT code searched for a lower electronic state, with the net spin free. The atoms were held in that search, so it can miss a state that is lower only once they have moved. For the states that count it found none more than 0.03 eV lower.", "With r²SCAN, VASP also relaxed the states that are stable or nearly so in a larger supercell, of 184 atoms whose images lie 13.0 Å apart, and corrected them likewise. That changed their energies by −0.07 eV at +2, −0.05 eV at +1, −0.06 eV at 0 and −0.01 eV at −1. DD-RSH-CAM wasn't run in that cell, and its energies at those charges are given the same changes. Any other charge takes the change of the nearest one that was repeated.", "As the Fermi level rises through the gap, the defect's charge goes from +2 to +1, then 0, then −1. (+2/+1) lies 1.13 eV above the valence-band top and 2.21 eV below the conduction-band bottom. (+1/0) lies 1.75 eV above the valence-band top and 1.59 eV below the conduction-band bottom. (0/−1) lies 3.24 eV above the valence-band top and 0.10 eV below the conduction-band bottom.", "Counting from the valence-band top, the study from r²SCAN's energies, in HSE06's gap of 3.1 eV, has (+2/+1) at 1.20 eV; (+1/0) at 1.79 eV. That puts (+2/+1) 1.94 eV and (+1/0) 1.35 eV below HSE06's conduction-band bottom.", "At a charge of +2, it has 4 C at 1.94 Å, where Si had 4 C at 1.88 Å. At a charge of +1, with one unpaired electron and 70% of the atoms' spin on one W, it has 4 C at 1.98 to 2.01 Å, where Si had 4 C at 1.88 Å. At a charge of 0, with two unpaired electrons and 69% of the atoms' spin on one W, it has 4 C at 2.02 to 2.07 Å, where Si had 4 C at 1.88 Å. At a charge of −1, with three unpaired electrons and 56% of the atoms' spin on one W, it has 4 C at 2.04 to 2.08 Å, where Si had 4 C at 1.88 Å.", "The defect's own relaxation in DD-RSH-CAM gained 0.01 eV at +2, 0.00 eV at +1, 0.01 eV at 0, 0.01 eV at −1, 0.01 eV at −2, 0.00 eV at −3 and 0.01 eV at −4.", "At a charge of 0 the defect can capture a hole from the valence-band top, which frees 1.75 eV. The atoms then move, by 0.9 amu^½ Å in mass-weighted distance, and give 0.34 eV to phonons, so the emission peaks at 1.40 eV. Of that relaxation, 0.10 eV is the correction for the cell's size, mostly for the ions' polarisation beyond it. The motion and its forces are only those within the cell. By the forces that set off that motion, the phonons' mean energy is 91 meV, and so the Huang–Rhys factor is 3.8. That makes the band 0.42 eV wide at half its height in the cold, and 0.43 eV at 300 K. The two states' parabolas cross 1.4 eV up, which is the classical barrier to capture without light. Any error in DD-RSH-CAM's gap passes into these energies. Stiff modes rule the phonons' mean energy, so the Huang–Rhys factor is a lower bound. This isn't the light of a transition within W's own d or f shells, which wasn't calculated. This hybrid's light, as it's calculated here, wasn't checked against measurement.", "Where W has a partly filled d or f shell, its levels are less sure, since its starting structures and spins come from semilocal functionals, and a hybrid too can misplace such a shell.", "The level (0/−1) lies so near the conduction-band bottom that the charge −1 may not be stable."]}, "run_times": ["HSE06 single point, with a search for lower states, in our DFT code (96 atoms): 147 s on 8 vCPUs (AMD EPYC).", "HSE06 relaxation, with a search for lower states, in our DFT code (96 atoms): 65 s on 8 vCPUs (AMD EPYC).", "HSE06 band edges of the host in our DFT code, 2 runs (8 atoms): 6 to 9 s each on 16 vCPUs (AMD EPYC).", "HSE06 relaxation of the host's own cell in our DFT code (8 atoms): 11 s on 8 vCPUs (AMD EPYC).", "HSE06 relaxation, with a search for lower states, in our DFT code, 7 runs (96 atoms): 14 to 31 s each on one H200.", "HSE06 relaxation, with a search for lower states, in our DFT code (96 atoms): 31 s on one H100.", "DD-RSH-CAM single point, with a search for lower states, in our DFT code (96 atoms): 237 s on 8 vCPUs (AMD EPYC).", "DD-RSH-CAM relaxation, with a search for lower states, in our DFT code (96 atoms): 75 s on 8 vCPUs (AMD EPYC).", "DD-RSH-CAM band edges of the host in our DFT code, 2 runs (8 atoms): 7 to 9 s each on 16 vCPUs (AMD EPYC).", "DD-RSH-CAM relaxation of the host's own cell in our DFT code (8 atoms): 19 s on 8 vCPUs (AMD EPYC).", "DD-RSH-CAM relaxation, with a search for lower states, in our DFT code, 7 runs (96 atoms): 21 to 50 s each on one H200.", "DD-RSH-CAM relaxation, with a search for lower states, in our DFT code (96 atoms): 47 s on one H100.", "HSE06 single point, with a search for lower states, in our DFT code (96 atoms): 37 s on one H200.", "DD-RSH-CAM single point, with a search for lower states, in our DFT code (96 atoms): 54 s on one H100.", "HSE06 single point of a reference in our DFT code, 2 runs (1 to 2 atoms): 7 to 16 s each on 8 vCPUs (AMD EPYC).", "r²SCAN single point, with a search for lower states, in our DFT code, 4 runs (96 atoms): 30 to 63 s each on 8 vCPUs (AMD EPYC).", "r²SCAN single point of a reference in our DFT code, 2 runs (1 to 2 atoms): 2 to 4 s each on 8 vCPUs (AMD EPYC).", "G₀W₀ of the host in our DFT code (8 atoms): 7 s on 16 vCPUs (AMD EPYC).", "G₀W₀ of a doped supercell in our DFT code (96 atoms): 42 s on 16 vCPUs (AMD EPYC)."]}